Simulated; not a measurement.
{"formula": "K3IrO4", "space_group": "I4/mmm", "property": "refractive index and optical absorption", "method": {"name": "r²SCAN by independent particles, moved to HSE06's gap, without excitons, local fields, phonons or spin–orbit coupling", "program": "our DFT code", "known_error": "We have no test on magnets, and in our tests on 54 other crystals with direct gaps over 1.2 eV, it missed the refractive index measured below the gap by 3% on average."}, "notes": ["Spin–orbit coupling, which is left out, may change the gap and this spectrum.", "The onsets share the error of HSE06's gap. In our one test on a magnet of a 4d or 5d metal HSE06's gap was about 2 eV wider than the measured one, and in 44 magnetic insulators of 3d metals it missed by 0.7 eV on average.", "Coordinates of k are in the reciprocal axes of the conventional cell.", "The remaining notes are on the crystal's structure and ground state.", "The ground state's two gaps alone don't show whether spin–orbit coupling has inverted the bands.", "The magnetic orders were compared without spin–orbit coupling, which is strong on Ir, and can change which is lowest.", "r²SCAN can choose the wrong magnetic order, or give one to a crystal that really has none."], "caution": "Some of these results are doubtful; see the notes after them.", "values": {"refractive_index_at_long_wavelengths": 2.0, "electronic_permittivity": 4.0, "refractive_index_at_589_nm": 2.09, "refractive_index_at_589_nm_by_polarisation": {"across c": 2.29, "along c": 1.62}, "birefringence_at_long_wavelengths": 0.507, "birefringence_at_589_nm": 0.666, "abbe_number": null, "onset_of_direct_absorption_at_1_per_μm_eV": 2.01, "onset_above_band_gap_eV": 0.51, "onset_of_direct_absorption_at_10_per_μm_eV": 3.65, "direct_absorption_at_589_nm_per_μm": 1.1, "efficiency_of_an_ideal_solar_cell_0.5_μm_thick_by_direct_absorption_percent": 8.9}, "structure": {"cell": {"a": 6.299, "c": 7.078}, "sites": [["K", "2a", 0, 0, 0], ["K", "4d", 0, 0.5, 0.25], ["Ir", "2b", 0, 0, 0.5], ["O", "8h", 0.2924, 0.2924, 0]], "relaxed_in": "r²SCAN", "starting_structure": "a calculated one from the Alexandria database"}, "ground_state": {"method": "r²SCAN", "program": "our DFT code", "energy_above_hull_meV_per_atom": 0, "magnetic_order": "ferromagnetic", "kind_of_order_is_decided_in_this_method": false}, "repeats": [{"of": "an absorption spectrum", "report": ["Where the record gives no value, any figure that this repeat has for it isn't a value either.", "Optical spectrum by independent particles, in VASP with r²SCAN, on the structure that r²SCAN relaxed in our DFT code, without excitons, local fields, phonons or spin–orbit coupling. It takes from our DFT code what the highest bands add to ε₁. VASP's own direct gap at our DFT code's k-point is 0.35 eV, against 0.35 in our DFT code. VASP's spectrum is moved to the first run's gaps in HSE06, which weren't repeated here.", "It gives: Kane energy of the transition across the least direct gap, 0.00 eV; photon energy at which absorption reaches 1 per μm, 2.01 eV; height of the onset of absorption above the band gap, 0.51 eV; absorption coefficient at 589 nm, 1.15 per μm; spread of the onset of absorption between polarisations, 0.09 eV; refractive index at 589 nm, 2.10; birefringence at 589 nm, 0.664; electronic permittivity by independent particles, 4.03; long-wave birefringence by independent particles, 0.509; limiting solar efficiency of a film 500 nm thick, 8.7%."]}], "notes_on_the_results": {"notes": ["Every transition is moved up by 1.22 eV, which makes the least direct gap 1.57 eV, as in HSE06. The band gap in HSE06 is 1.50 eV, and without phonons nothing is absorbed between the two.", "The transition across r²SCAN's least direct gap, at the zone-boundary point k = (0, 0, 1), is forbidden or nearly so: its Kane energy 2|p|²/m is under 0.01 eV. The first transition at that point whose mean Kane energy is 1 eV or more lies 1.82 eV higher.", "Direct absorption that is under 1 per μm, but can still matter in a thick piece, begins at the least direct gap of 1.57 eV.", "Some polarisation reaches 1 per μm at 1.93 eV, and at 2.03 eV all of them do, a spread of 0.10 eV. By axis, it is first reached at 2.03 eV across c and 1.93 eV along c.", "Up to 9 eV, the mean ε₂, smoothed by 0.1 eV, has peaks of 0.19 at 2.0 eV, 9.6 at 4.0 eV, 4.9 at 5.2 eV and 2.9 at 8.0 eV.", "Light of 589 nm lies above the direct gap, so the index there is the real part of a complex one, which we haven't tested and which can change fast with the wavelength. The mean index rises by 0.0843 from 656 to 486 nm, for an Abbe number of 12.9, which doesn't count, since the crystal absorbs at or near those wavelengths.", "Sunlight (AM1.5G) offers 28.8 mA/cm² above the band gap of 1.50 eV, of which a film 500 nm thick on a mirror, with no reflection at its front, absorbs 8.3 by direct transitions. With only the radiative loss of a perfect absorber with that gap, a film's efficiency would be 8.9%. That is as uncertain as the absorption near the edge.", "The shift exceeds the gap that it corrects, so the strength of the absorption near the edge is uncertain. Where that absorption is strong, the index is uncertain too, even at long wavelengths. In a magnet one shift for all transitions is crude, and those within an ion's own shell, which colour many such crystals, are missing. If p, d or f levels of Ir form a band edge, spin–orbit coupling mixes them, which can brighten a weak or forbidden transition, though not one that parity forbids, and can shrink the spread between polarisations.", "HSE06 can hold up moments and open a false gap in a compound of a 4d or 5d metal that is really a metal, as many ruthenates and molybdates are.", "The remaining notes are on the crystal's structure and ground state.", "The magnetic order is undecided, since the lowest states are too close to rank with confidence.", "The gap depends on the order: in r²SCAN and on the same k-points, another state, with opposed spins and no net moment, has a gap that is 0.19 eV wider.", "Without a U, the gap in r²SCAN of a compound with moments on an open d shell can be several times too narrow."]}, "run_times": {"this_property": ["Our DFT code, HSE06 single point with band energies (8 atoms, 75 k-points, bands at 4 k-points, spin-polarised): 22 s on 16 vCPUs (AMD EPYC).", "Our DFT code, r²SCAN single point with independent-particle optics (8 atoms, 360 k-points, 69 bands, k·p interpolation between the k-points, spin-polarised): 64 s on 4 vCPUs (Intel Xeon).", "Our DFT code, r²SCAN single point with independent-particle optics (8 atoms, 360 k-points, 1 k-point for the optics, 16 empty bands, spin-polarised): 45 s on 4 vCPUs (Intel Xeon).", "Together these used 13 vCPU-minutes."]}}